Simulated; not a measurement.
{"formula": "LiCeO2", "space_group": "P2_1/c", "property": "magnetic ordering temperature, exchange couplings and magnons", "method": {"name": "r²SCAN+U (U = 1 eV on Ce) fit to collinear orders' energies, with a classical Monte Carlo", "program": "The DFT code and UppASD 6.0.2", "known_error": "Our tests had too few crystals with such spins to give its error."}, "notes": ["These values belong to the calculated collinear order, which may well not be the real one, and another order would have others.", "The couplings are from the energies of collinear orders, with the relaxed crystal held. 27 runs were made, in cells of up to 32 atoms. The k-meshes have 24 to 48 points.", "The Curie–Weiss temperature is much rougher than an ordering temperature, and can have the wrong sign where couplings compete.", "With the same couplings, quantum spins S would have mean-field and Curie–Weiss temperatures (S + 1)/S times as large as these classical ones.", "With a U the couplings and magnons may still be too strong. Classical spins order too low, which can hide that in the temperature.", "The remaining notes are on the crystal's structure and ground state.", "In our tests on UO₂, CeO₂ and CeF₃, the gap in r²SCAN+U was about 1 to 3 eV too narrow (against the measured gaps in Chen and Kaltsoyannis, J. Phys. Chem. C 126, 11426, 2022; Lukens et al., Chemical Science, 2023; and Itoh et al., Journal of Luminescence, 2009).", "r²SCAN+U can choose the wrong magnetic order, or give one to a crystal that really has none."], "caution": "Some of these results are doubtful; see the notes after them.", "values": {"curie_temperature_K": null}, "structure": {"cell": {"a": 5.815, "b": 6.126, "c": 5.837, "beta": 102.11}, "sites": [["Li", "4e", 0.1671, 0.1404, 0.1897], ["Ce", "4e", 0.2969, 0.5714, 0.1942], ["O", "4e", 0.0725, 0.6316, 0.7996], ["O", "4e", 0.4095, 0.2409, 0.9853]], "relaxed_in": "r²SCAN+U (U = 1 eV on Ce)", "starting_structure": "a calculated one from the Materials Project"}, "ground_state": {"method": "r²SCAN+U", "program": "dft", "energy_above_hull_meV_per_atom": 12, "magnetic_order": "ferromagnetic", "kind_of_order_is_decided_in_this_method": false}, "notes_on_the_results": {"notes": ["Because of the f moments of Ce, none of the figures below is given as a value.", "They are fitted to E = −Σ J e·e over pairs of unit vectors, so a positive J favours parallel spins. There are 16 couplings, out to 6.5 Å, which take in those of longer bonds. Of the couplings, 3 are too small to tell from none, and taken as none. The fit misses the energies by 0.00 meV per spin, where those energies span 1.2 meV per spin. The spins are Ce 1.0 μB, by the orders' net moments. Spin–orbit coupling is left out, and the functional describes the f moments of Ce badly, so what follows may be far from the truth. One of the orders lies 0.10 meV per spin below the calculated order.", "The chief couplings in meV, each with the first atom's number of such neighbours: Ce–Ce +0.38 (2 at 3.65 Å), +0.45 (1 at 3.71 Å), −0.02 (1 at 3.81 Å), +0.11 (2 at 3.84 Å), −0.30 (1 at 3.94 Å), −0.02 (2 at 4.76 Å), +0.07 (2 at 4.90 Å), −0.08 (1 at 5.53 Å), +0.03 (2 at 5.81 Å), +0.02 (2 at 5.84 Å), +0.01 (2 at 6.32 Å), 0.00 (3 at 6.37 Å).", "All of one atom's couplings add up to: Ce +1.21 meV.", "Cooled in UppASD, the model ends in a spiral with a period of about 20 Å, 0.12 meV per spin below this order. That gain is 16.2% of the cooled state's energy. In that state the Ce–Ce pairs at 3.94 Å that are parallel in this order have a mean cosine of +0.26, and the Ce–Ce pairs at 5.53 Å that are parallel in this order have a mean cosine of −0.99.", "In a classical Monte Carlo (UppASD) the cooled state orders at 2.9 K, against 5.6 K in mean field. That state isn't the collinear order that was calculated. The Curie–Weiss temperature is +4.7 K.", "The remaining notes are on the crystal's structure and ground state.", "The magnetic order is undecided, since the lowest states are too close to rank with confidence.", "The gap depends on the order: in r²SCAN+U and on the same k-points, another state, with opposed spins and no net moment, has a gap that is 0.12 eV wider."]}, "run_times": {"this_property": ["r²SCAN+U single point, 3 runs (16 atoms, 48 k-points, spin-polarised): 55 s to 2.4 min each on 4 vCPUs (AMD EPYC), summing to 5.4 min.", "r²SCAN+U single point, 24 runs (spin-polarised): from 29 s to 74 s (both of those: 32 atoms, 24 k-points) on 16 vCPUs (AMD EPYC), summing to 18 min.", "UppASD, classical Heisenberg Monte Carlo temperature scan with the model's ground state (4 spins and 42 couplings per cell, supercells of some thousands of spins): 72 s on 16 vCPUs (AMD EPYC).", "Together these used 5.4 vCPU-hours."]}}